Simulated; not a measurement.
{"formula": "Y4P2Se", "space_group": "R-3m", "property": "electric field gradients and quadrupole couplings", "method": {"name": "r²SCAN+rVV10", "program": "dft", "known_error": "In our tests on 74 crystals, none a known magnet or with a U, 83 quadrupole couplings lay typically 10% from the measured ones, but small ones can be far off, and in four salts with nearly degenerate d orbitals Fe's Mössbauer splittings were mostly 1.6 to 3 times too large."}, "notes": ["The gradients are for atoms at rest. Vzz is the tensor's principal value of largest size. A site's number counts its element's sites in the structure's order.", "The gradients are those of the magnetic state, whose order, uneven filling of the orbitals or slight distortion can give a site a gradient or an asymmetry that the structure's symmetry forbids. Where it makes a site's atoms differ, the largest is given.", "The remaining notes are on the crystal's structure and ground state.", "r²SCAN+rVV10 can give a metal moments that are too large, or that the real one lacks, and can choose the wrong order."], "caution": "Some of these results are doubtful; see the notes after them.", "structure": {"cell": {"a": 3.962, "c": 38.862}, "sites": [["Y", "6c", 0, 0, 0.1273], ["Y", "6c", 0, 0, 0.2864], ["P", "6c", 0, 0, 0.4199], ["Se", "3a", 0, 0, 0]], "relaxed_in": "r²SCAN+rVV10", "starting_structure": "a calculated one from the Alexandria database"}, "values": {"sites": {"Y1": {"Vzz_1e21_V_per_m2": -1.7, "asymmetry": 0.0}, "Y2": {"Vzz_1e21_V_per_m2": 0.36, "asymmetry": 0.0}, "P": {"Vzz_1e21_V_per_m2": 0.66, "asymmetry": 0.0, "Vzz_axis": "along c"}, "Se": {"Vzz_1e21_V_per_m2": 0.6, "asymmetry": 0.0}}}, "ground_state": {"method": "r²SCAN+rVV10", "program": "dft", "energy_above_hull_meV_per_atom": 41, "magnetic_order": "antiferromagnetic"}, "notes_on_the_results": {"notes": ["By Löwdin's projections, P's p orbital along the axis of Vzz holds 1.35 electrons, and the two across it 1.35 each on average. These counts move charge from anions to cations, so they compare only between sites with like neighbours, and to about 0.03 electron. In our tests an imbalance of under 0.2 electron followed the gradient poorly.", "At Y1, Y2 and Se, a coarser mesh of k-points may change the gradient by up to a quarter, or by 0.04 × 10²¹ V/m² where it is small."]}, "run_times": {"this_property": ["r²SCAN+rVV10 single point with electric field gradients, 2 runs (14 atoms, spin-polarised): 38 s (512 k-points) and 46 s (361 k-points) on 16 vCPUs (AMD EPYC).", "r²SCAN+rVV10 single point (14 atoms, 361 k-points, spin-polarised): 43 s on 16 vCPUs (AMD EPYC).", "Together these used 34 vCPU-minutes."]}}